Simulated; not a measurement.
{"formula": "LiMnIrO6", "space_group": "C2", "property": "band gap", "method": {"name": "HSE06, without phonons or spin–orbit coupling", "program": "dft", "known_error": "In our tests on 44 magnetic insulators of 3d metals, HSE06 missed the measured gap, mostly an edge of absorption, by 0.7 eV on average, and was usually too wide."}, "notes": ["Whether the gap is direct is judged in the zone of the magnetic cell, which is twice as large as the crystal's primitive cell and folds its bands.", "HSE06 with spin–orbit coupling isn't set up here for magnets.", "Spin–orbit coupling, which is left out, may change this gap.", "The remaining notes are on the crystal's structure and ground state.", "The magnetic orders were compared without spin–orbit coupling, which is strong on Ir, and can change which is lowest.", "r²SCAN can choose the wrong magnetic order, or give one to a crystal that really has none."], "caution": "Some of these results are doubtful; see the notes after them.", "structure": {"cell": {"a": 4.935, "b": 8.647, "c": 4.48, "beta": 89.75}, "sites": [["Li", "2a", 0, 0, 0], ["Mn", "2b", 0, 0.659, 0.5], ["Ir", "2b", 0, 0.3295, 0.5], ["O", "4c", 0.3197, 0.3118, 0.7241], ["O", "4c", 0.1859, 0.1742, 0.274], ["O", "4c", 0.1372, 0.496, 0.268]], "relaxed_in": "r²SCAN", "starting_structure": "a calculated one from the Open Quantum Materials Database"}, "values": {"band_gap_eV": 0.8, "gap_type": "indirect", "least_direct_gap_eV": 0.84, "band_gap_with_spin_orbit_eV": null}, "ground_state": {"method": "r²SCAN", "program": "dft", "energy_above_hull_meV_per_atom": 147, "band_gap_eV": 0.13, "band_gap_with_spin_orbit_eV": 0.0, "magnetic_order": "antiferromagnetic"}, "notes_on_the_results": {"notes": ["HSE06 can hold up moments and open a false gap in a compound of a 4d or 5d metal that is really a metal, as many ruthenates and molybdates are.", "The remaining notes are on the crystal's structure and ground state.", "The crystal's relaxation moved far from the starting structure."]}, "run_times": {"this_property": ["HSE06 single point with band energies, 6 runs (18 atoms, 36 k-points, spin-polarised): from 80 s (bands at 1 k-point) to 3.3 min (bands at 15 k-points) on 16 vCPUs (Intel Xeon), summing to 12 min.", "PBEsol+U single point, 7 runs (18 atoms, 18 k-points, spin-polarised): 7 to 15 s each on 4 vCPUs (Intel Xeon), summing to 77 s.", "PBEsol+U search for the lowest filling of the orbitals (18 atoms, 18 k-points, spin-polarised, light settings): 86 s on 4 vCPUs (Intel Xeon).", "Together these used 3.3 vCPU-hours."]}}